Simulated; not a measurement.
{"series": "Loss of NH2 from Zr(NH2)Z3 as a radical, in the gas", "what_changes": "the ligand Z, which stays", "about": "These values are gathered from the members' own records, and the series may have further members that aren't given here. A pair of members is compared in the methods that have both. The methods disagree on it if two put it in opposite orders, each by more than any stated margin, and it's otherwise too close to tell if one is within that margin. Signs are counted likewise. A percentage is null where the mean size is within the margin. Agreement between methods doesn't show that they're right.", "quantities": [{"quantity": "the reaction's enthalpy at 298 K, in kJ/mol", "methods_and_checks": ["Single points, in Gaussian bases, on PBE0-D3(BJ) structures, with shared vibrational and spin–orbit terms. CCSD(T) is in a triple-zeta basis, with MP2's correction to quadruple zeta. A member may never have been made. The check that follows covers only the members that are marked as within it. On 30 measured transition metals' bond enthalpies (nearly all to F, Cl or methyl, and none of them to Zr or Hf), ωB97M-V is off by a mean of 18 kJ/mol (4.8%), and passes the marks that were set beforehand."], "members": [{"member": "ZrCl3(NH2) (Z = Cl)", "ωB97M-V": 414.5, "PBE0-D3(BJ)": 407.2, "r²SCAN-D4": 403.1, "ωB97M(2)": 416.4, "CCSD(T)": 412.9}, {"member": "Zr(NH2)4 (Z = NH2, amido)", "ωB97M-V": 416.2, "PBE0-D3(BJ)": 398.9, "r²SCAN-D4": 391.5, "ωB97M(2)": 414.9, "CCSD(T)": 411.1}, {"member": "Zr(NH2)(NMe2)3 (Z = NMe2, dimethylamido)", "ωB97M-V": 421.8, "PBE0-D3(BJ)": 403.0, "r²SCAN-D4": 395.2, "ωB97M(2)": 419.5, "CCSD(T)": 413.8}, {"member": "Zr(NH2)(OMe)3 (Z = OMe, methoxo)", "ωB97M-V": 407.6, "PBE0-D3(BJ)": 393.6, "r²SCAN-D4": 385.7, "ωB97M(2)": 405.0, "CCSD(T)": 402.2}], "agreement": {"margin": 4.0, "all methods": {"on_each_member's_sign": {"agree": 4, "disagree": 0}, "on_each_pair's_order": {"agree": 3, "disagree": 1, "too_close_to_tell": 2}}, "PBE0-D3(BJ) against ωB97M-V": {"on_each_member's_sign": {"agree": 4, "disagree": 0}, "on_each_pair's_order": {"agree": 4, "disagree": 1, "too_close_to_tell": 1}, "mean_difference": -14.4, "mean_absolute_difference_as_percent_of_the_mean_size": 3.5, "mean_absolute_difference_in_changes_between_members_as_percent_of_their_mean_size": 85.3}, "r²SCAN-D4 against ωB97M-V": {"on_each_member's_sign": {"agree": 4, "disagree": 0}, "on_each_pair's_order": {"agree": 3, "disagree": 1, "too_close_to_tell": 2}, "mean_difference": -21.2, "mean_absolute_difference_as_percent_of_the_mean_size": 5.1, "mean_absolute_difference_in_changes_between_members_as_percent_of_their_mean_size": 109.3}, "ωB97M(2) against ωB97M-V": {"on_each_member's_sign": {"agree": 4, "disagree": 0}, "on_each_pair's_order": {"agree": 4, "disagree": 0, "too_close_to_tell": 2}, "mean_difference": -1.08, "mean_absolute_difference_as_percent_of_the_mean_size": 0.5, "mean_absolute_difference_in_changes_between_members_as_percent_of_their_mean_size": 32.7}, "CCSD(T) against ωB97M-V": {"on_each_member's_sign": {"agree": 4, "disagree": 0}, "on_each_pair's_order": {"agree": 3, "disagree": 0, "too_close_to_tell": 3}, "mean_difference": -5.03, "mean_absolute_difference_as_percent_of_the_mean_size": 1.2, "mean_absolute_difference_in_changes_between_members_as_percent_of_their_mean_size": 44.0}}}, {"quantity": "the length of the bond that breaks, in Å", "methods_and_checks": ["Relaxed in PBE0-D3(BJ), in the DFT code. On 33 measured gas-phase bond lengths, PBE0-D3(BJ) is off by a mean of 0.009 Å (0.5%), and passes the marks that were set beforehand."], "members": [{"member": "ZrCl3(NH2) (Z = Cl)", "PBE0-D3(BJ)": 1.989}, {"member": "Zr(NH2)4 (Z = NH2, amido)", "PBE0-D3(BJ)": 2.047}, {"member": "Zr(NH2)(NMe2)3 (Z = NMe2, dimethylamido)", "PBE0-D3(BJ)": 2.07}, {"member": "Zr(NH2)(OMe)3 (Z = OMe, methoxo)", "PBE0-D3(BJ)": 2.052}]}]}